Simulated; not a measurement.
{"formula": "C11H11CuNO7", "space_group": "P-1", "property": "relaxed structure and formation energy", "method": {"name": "r²SCAN+rVV10", "program": "dft", "known_error": "On molecular and organic crystals with hydrogen in our tests, none with a Hubbard U, it put 14 formation energies 0.1 eV per atom below their measured enthalpies, and made volumes 5% too small, on average. Its competing phases and elements may have used one too. Put on one zero, their energies agreed within 0.13 meV per atom in nine of ten, but about one magnetic run in fifty ended in another state."}, "notes": ["The hull is built from a list of measured and predicted phases of these elements, in the same method. Most of those were relaxed by a learned potential and then loosely by DFT, which in a few left the potential's cell as it was.", "In our tests the cohesive energies of 22 transition metals missed by 0.4 eV per atom on average, and a compound carries its elements' errors in proportion.", "The formation energy leaves out zero-point energy, which matters with so much hydrogen.", "An organic compound can lie far above the hull and still keep, since its bonds change only over high barriers.", "The groups are judged by their atoms' distances, and leave out bonds to metals.", "A label such as H1 counts that element's sites, in the structure's order.", "The formation energy is relative to N₂ molecules, H₂ molecules, fcc Cu, graphite and O₂ molecules.", "Our list of phases has no other structure of this formula, so none was compared.", "r²SCAN binds monovalent Cu in oxides too weakly against divalent Cu and the metal, by about 0.1 eV for each Cu atom in our test against measurement. So it makes Cu₂O unstable against CuO and Cu, though the real one is stable.", "Its gap is called direct or indirect in the zone of the magnetic cell, which is twice as large as the crystal's primitive cell and folds its bands.", "Without a U, the gap in r²SCAN+rVV10 of a compound with moments on an open d shell can be several times too narrow.", "r²SCAN+rVV10 can choose the wrong magnetic order, or give one to a crystal that really has none."], "caution": "Some of these results are doubtful; see the notes after them.", "values": {"formation_energy_eV_per_atom": -0.525, "energy_above_hull_meV_per_atom": 163, "cohesive_energy_eV_per_atom": 5.02, "band_gap_eV": 1.85, "gap_is_direct": true, "least_direct_gap_eV": 1.85, "density_g_per_cm3": 1.94, "volume_Å3_per_atom": 9.17, "magnetic_order": "antiferromagnetic", "kind_of_order_is_decided_in_this_method": true, "net_moment_μB_per_formula_unit": 0.0, "covalent_groups_of_non_metals_per_formula_unit": {"C11H5NO4": 1, "H2O": 3}, "dimensions_of_bonding": 1, "is_polar": false, "nearest_neighbours_Å": {"H–O": 0.98, "H–C": 1.08, "C–O": 1.24, "N–C": 1.33, "C–C": 1.37, "Cu–O": 1.91}, "neighbours": {"N": "2 C at 1.33 and 1.36 Å (119° apart) and 1 Cu at 2.04 Å", "H1, H4, H6, H7, H9 and H11": "1 O at 0.98 Å, facing 1 O at 1.76 to 1.93 Å (O–H···O 162 to 178°)", "H2, H3, H5, H8 and H10": "1 C at 1.08 to 1.09 Å", "Cu": "4 O (3 at 1.91 to 1.99 and 1 at 2.27 Å) and 1 N at 2.04 Å [CuO₄N square pyramid; 1 more O at 2.83 Å]", "C1, C2, C3, C6 and C9": "1 H at 1.08 to 1.09 Å and 2 C at 1.37 to 1.41 Å (C–C–C 120 to 121°)", "C4 and C8": "1 N at 1.33 to 1.36 Å and 2 C at 1.40 to 1.50 Å", "C5 and C11": "2 O at 1.24 to 1.28 Å (124 to 128° apart) and 1 C at 1.50 Å", "C7 and C10": "3 C at 1.37 to 1.50 Å", "O1": "2 H at 0.98 Å (108° apart) and 1 Cu at 2.27 Å", "O2 and O4": "1 C at 1.27 to 1.28 Å and 1 Cu at 1.91 to 1.93 Å (C–O–Cu 114 to 126°)", "O3": "2 H at 0.98 Å (108° apart) and 1 Cu at 1.99 Å", "O5 and O7": "1 C at 1.24 Å", "O6": "2 H at 0.98 Å (104° apart)"}, "lowest_mixture_of_other_formulas": [{"formula": "NH4HCO3", "space_group": "Pccn", "share_of_atoms": 0.323, "formation_energy_eV_per_atom": -0.965, "structure_is_from": "the Materials Project"}, {"formula": "C", "share_of_atoms": 0.306}, {"formula": "H2O", "space_group": "R-3", "share_of_atoms": 0.29, "formation_energy_eV_per_atom": -1.067, "structure_is_from": "the Materials Project"}, {"formula": "CO2", "space_group": "Pa-3", "share_of_atoms": 0.048, "formation_energy_eV_per_atom": -1.384, "structure_is_from": "the Materials Project"}, {"formula": "Cu", "share_of_atoms": 0.032}], "energy_above_that_mixture_meV_per_atom": 163}, "structure": {"cell": {"a": 6.795, "b": 7.5, "c": 13.049, "alpha": 105.55, "beta": 88.67, "gamma": 116.72}, "sites": [["N", "2i", 0.2126, 0.3354, 0.2078], ["H", "2i", 0.0596, 0.7079, 0.4999], ["H", "2i", 0.1732, 0.5648, 0.0962], ["H", "2i", 0.1944, 0.5067, 0.9004], ["H", "2i", 0.1671, 0.8811, 0.4401], ["H", "2i", 0.243, 0.2093, 0.7929], ["H", "2i", 0.2748, 0.4973, 0.6906], ["H", "2i", 0.2984, 0.7197, 0.6969], ["H", "2i", 0.2861, 0.9705, 0.8794], ["H", "2i", 0.3247, 0.2436, 0.5578], ["H", "2i", 0.3308, 0.8864, 0.0452], ["H", "2i", 0.4009, 0.192, 0.6518], ["Cu", "2i", 0.1588, 0.5515, 0.3206], ["C", "2i", 0.2126, 0.4048, 0.9406], ["C", "2i", 0.202, 0.4386, 0.0487], ["C", "2i", 0.2425, 0.2352, 0.8786], ["C", "2i", 0.2285, 0.3071, 0.1008], ["C", "2i", 0.1959, 0.2362, 0.3693], ["C", "2i", 0.267, 0.1038, 0.9265], ["C", "2i", 0.2661, 0.139, 0.0385], ["C", "2i", 0.2412, 0.2101, 0.2545], ["C", "2i", 0.3009, 0.014, 0.0912], ["C", "2i", 0.296, 0.0526, 0.2], ["C", "2i", 0.3452, 0.9241, 0.2564], ["O", "2i", 0.2141, 0.5943, 0.7193], ["O", "2i", 0.1334, 0.3749, 0.4095], ["O", "2i", 0.1758, 0.7636, 0.4544], ["O", "2i", 0.1816, 0.7452, 0.2453], ["O", "2i", 0.2127, 0.1223, 0.4182], ["O", "2i", 0.3796, 0.3012, 0.6338], ["O", "2i", 0.4651, 0.0073, 0.6993]], "relaxed_in": "r²SCAN+rVV10", "before_relaxation": {"source": "a measured one from the Crystallography Open Database", "space_group": "P-1", "cell": {"a": 7.028, "b": 7.584, "c": 13.276, "alpha": 104.74, "beta": 91.19, "gamma": 116.03}, "sites": [["N", "2i", 0.2361, 0.3383, 0.2138], ["H", "2i", 0.094, 0.716, 0.497], ["H", "2i", 0.1817, 0.5419, 0.0944], ["H", "2i", 0.1828, 0.4857, 0.9173], ["H", "2i", 0.208, 0.874, 0.458], ["H", "2i", 0.2229, 0.2082, 0.8167], ["H", "2i", 0.223, 0.518, 0.698], ["H", "2i", 0.233, 0.701, 0.705], ["H", "2i", 0.2746, 0.9926, 0.8945], ["H", "2i", 0.315, 0.265, 0.5779], ["H", "2i", 0.3294, 0.907, 0.0604], ["H", "2i", 0.36, 0.226, 0.666], ["Cu", "2i", 0.1966, 0.5617, 0.3288], ["C", "2i", 0.2015, 0.3981, 0.9498], ["C", "2i", 0.2034, 0.4332, 0.0558], ["C", "2i", 0.2274, 0.2315, 0.8891], ["C", "2i", 0.238, 0.3059, 0.1078], ["C", "2i", 0.2544, 0.2553, 0.376], ["C", "2i", 0.2591, 0.1034, 0.9356], ["C", "2i", 0.2686, 0.1385, 0.0461], ["C", "2i", 0.2729, 0.2174, 0.2601], ["C", "2i", 0.3083, 0.0164, 0.0986], ["C", "2i", 0.3164, 0.0565, 0.2053], ["C", "2i", 0.3707, 0.9281, 0.2603], ["O", "2i", 0.1719, 0.5956, 0.7208], ["O", "2i", 0.1938, 0.3889, 0.415], ["O", "2i", 0.2038, 0.7602, 0.4627], ["O", "2i", 0.2137, 0.7544, 0.2523], ["O", "2i", 0.2983, 0.1571, 0.4252], ["O", "2i", 0.3382, 0.3035, 0.6425], ["O", "2i", 0.4416, 0.0076, 0.701]]}}, "measured": ["Measured at an unlisted temperature: a = 7.028 Å, b = 7.584 Å, c = 13.276 Å, α = 104.74°, β = 91.19° and γ = 116.03° (Xia et al., Acta Crystallographica E, 2012; COD 2236077). The relaxed volume is 6.4% smaller. In the measured cell, the relaxed fractional coordinates put the farthest atom 0.54 Å from its measured place."], "notes_on_the_results": {"notes": ["DFT reaches this structure both by itself and after a learned potential has taken the relaxation's first steps. No distortion of lower symmetry was looked for, except any that an order of spins or orbitals brings, so the crystal may be unstable against one.", "The crystal's relaxation moved far from the starting structure.", "Its volume ends 6% smaller than in the measured structure from which it began. The calculation leaves out thermal and zero-point expansion.", "The strongest bonds, judged by their lengths, form chains and separate H₂O groups, and the shortest contact between those is H–O at 1.76 Å. That joins two of one kind of part, and not parts of different kinds. Between atoms other than H it is O–O at 2.74 Å."]}, "run_times": {"relaxation_and_ground_state": ["The learned potential PET-MAD, first guess at the structure, which DFT may not use (62 atoms): 63 s on 4 vCPUs (AMD EPYC).", "r²SCAN+rVV10 single point, 25 runs: from 9 s (62 atoms, 12 k-points, light settings) to 27 s (124 atoms, 9 k-points, spin-polarised, light settings) on 16 vCPUs, summing to 7.5 min.", "r²SCAN+rVV10 relaxation, 7 runs (spin-polarised): from 23 s (62 atoms, 18 k-points, 2 steps) to 2.8 min (124 atoms, 48 k-points, 2 steps) on 16 vCPUs (AMD EPYC), summing to 8.8 min.", "r²SCAN+rVV10 single point with band energies, 2 runs (124 atoms, 48 k-points, spin-polarised): 2.6 min (bands at 32 k-points) and 4.7 min (bands at 77 k-points) on 16 vCPUs.", "Together these used 6.4 vCPU-hours."]}}